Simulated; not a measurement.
{"formula": "NaCo2F5", "space_group": "Cmcm", "property": "effective masses", "method": {"name": "r²SCAN+U without spin–orbit coupling or phonons, as the bare bands' conductivity masses, averaged over each edge's carriers at 300 K", "program": "The DFT code and BoltzTraP2 26.3.1"}, "notes": ["A carrier's mass is the harmonic mean over directions.", "The distance to the next band is the least at one k-point, among the states within 0.1 eV of the edge.", "The masses are averaged over magnetic domains.", "The moments are held in their order, which a real crystal may have lost at 300 K. Another order, even of nearly the same energy, can halve or double a heavy mass.", "Values are capped at 50 mₑ. A heavier mass is only rough, and the interpolation's noise can make it far too light.", "These masses can depend strongly on the U, and with the same U two codes differed by a quarter in one of our tests. Real carriers in such a crystal may hop as small polarons, which are left out.", "The remaining notes are on the crystal's structure and ground state.", "In our tests on five chlorides and bromides, the gap in r²SCAN with a U was up to 1.5 eV too narrow. We have tested no fluoride, whose gap may be several eV too narrow.", "r²SCAN+U can choose the wrong magnetic order, or give one to a crystal that really has none."], "caution": "Some of these results are doubtful; see the notes after them.", "structure": {"cell": {"a": 3.871, "b": 10.695, "c": 9.899}, "sites": [["Na", "4c", 0, 0.0893, 0.25], ["Co", "8f", 0, 0.3622, 0.0589], ["F", "4c", 0, 0.2972, 0.25], ["F", "8f", 0, 0.1701, 0.5086], ["F", "8f", 0, 0.4595, 0.6206]], "relaxed_in": "r²SCAN+U (U = 2.3 eV on Co)", "starting_structure": "a calculated one from the Alexandria database"}, "values": {"electron_mass_mₑ": "over 50", "electron_masses_by_direction_mₑ": {"along c": "over 50", "along a": "over 50", "along b": "over 50"}, "electron_density_of_states_mass_mₑ": 25, "effective_density_of_conduction_states_at_300_K_per_cm3": 3.1e+21, "distance_to_the_next_conduction_band_of_its_spin_eV": 0.0, "hole_mass_mₑ": "over 50", "hole_masses_by_direction_mₑ": {"along b": "over 50", "along a": "over 50", "along c": "over 50"}, "hole_density_of_states_mass_mₑ": 44, "effective_density_of_valence_states_at_300_K_per_cm3": 7.2e+21, "distance_to_the_next_valence_band_of_its_spin_eV": 0.0}, "ground_state": {"method": "r²SCAN+U", "program": "dft", "energy_above_hull_meV_per_atom": 48, "magnetic_order": "antiferromagnetic"}, "notes_on_the_results": {"notes": ["Electrons: 100 mₑ along c, 110 along a and 200 along b, with a harmonic mean of 120. Their density-of-states mass, with all bands and valleys, is 25.0 mₑ. At the edge's own wavevector, the next band of its spin lies 0.03 eV higher. Among the states within 0.1 eV of the edge, that vertical distance falls to zero.", "Holes: 84 mₑ along b, 92 along a and 290 along c, with a harmonic mean of 110. Their density-of-states mass, with all bands and valleys, is 43.7 mₑ. At the edge's own wavevector, the next band of its spin lies 0.03 eV lower. Among the states within 0.1 eV of the edge, that vertical distance falls to zero.", "The magnetic cell is twice as large as the crystal's primitive cell. That folds the bands, so the next band can be the same one, brought from another wavevector."], "on_the_method": {"known_error": "We have no test on magnets or on bands as narrow as its electrons' and holes', whose masses depend strongly on the functional and the U, and whose real carriers often hop as small polarons."}}, "run_times": {"this_property": ["r²SCAN+U single point with band energies, 6 runs (32 atoms, 96 k-points, spin-polarised): from 41 s (bands at 158 k-points) to 7.0 min (bands at 320 k-points) on 16 vCPUs, summing to 19 min.", "BoltzTraP2, band interpolation and Boltzmann transport (32 atoms, 26 bands, 465 irreducible k-points): 29 s on 4 vCPUs (AMD EPYC).", "Together these used 5.1 vCPU-hours."]}}